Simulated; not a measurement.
{"formula": "Pb3CuGe5O14", "space_group": "C2/c", "property": "band gap", "method": {"name": "HSE06, without phonons or spin–orbit coupling, but for the values that name the coupling", "program": "dft", "known_error": "In our tests on nine magnetic oxides of copper, HSE06's gap was always wider than the measured one, by 1.4 eV on average."}, "notes": ["The least direct gap is taken within one spin.", "Excitations within a partly filled d shell can absorb light far below this gap.", "That is with the moments along c, and is only an estimate, since a magnet's band edges may be other states in the two methods.", "Coordinates of k are in the reciprocal axes of the conventional cell.", "The remaining notes are on the crystal's structure and ground state.", "r²SCAN binds monovalent Cu in oxides too weakly against divalent Cu and the metal, by about 0.1 eV for each Cu atom in our test against measurement. So it makes Cu₂O unstable against CuO and Cu, though the real one is stable.", "r²SCAN can choose the wrong magnetic order, or give one to a crystal that really has none."], "caution": "The crystal's structure or ground state is in some doubt; see the notes after the results.", "values": {"band_gap_eV": 3.69, "gap_type": "between opposite spins", "valence_top_at": "Γ", "conduction_bottom_at": "zone-boundary point k = (1, 0, 0)", "least_direct_gap_eV": 3.96, "least_direct_gap_at": "zone-boundary point k = (1, 0, 0)", "band_gap_with_spin_orbit_eV": 3.66, "sizes_of_the_largest_moments_within_atomic_spheres_μB": {"Cu": 0.75}}, "structure": {"cell": {"a": 18.002, "b": 8.168, "c": 10.423, "beta": 124.29}, "sites": [["Pb", "4e", 0, 0.3512, 0.25], ["Pb", "8f", 0.1861, 0.0316, 0.4381], ["Cu", "4a", 0, 0, 0], ["Ge", "4e", 0, 0.7856, 0.25], ["Ge", "8f", 0.1237, 0.2948, 0.6537], ["Ge", "8f", 0.1623, 0.3182, 0.1326], ["O", "8f", 0.0548, 0.3806, 0.7056], ["O", "8f", 0.0637, 0.0654, 0.7133], ["O", "8f", 0.0767, 0.1707, 0.4872], ["O", "8f", 0.0977, 0.1966, 0.9677], ["O", "8f", 0.1505, 0.2725, 0.2814], ["O", "8f", 0.153, 0.4706, 0.5861], ["O", "8f", 0.2267, 0.2228, 0.8178]], "relaxed_in": "r²SCAN", "starting_structure": "a calculated one from the Materials Project"}, "ground_state": {"method": "r²SCAN", "program": "dft", "energy_above_hull_meV_per_atom": 4, "band_gap_eV": 1.81, "band_gap_with_spin_orbit_eV": 1.78, "magnetic_order": "ferromagnetic", "kind_of_order_is_decided_in_this_method": false}, "notes_on_the_results": {"notes": ["The valence top is in the majority spin, and the conduction bottom in the other.", "The gap with spin–orbit coupling is HSE06's, less the 0.03 eV that the coupling takes from the gap in r²SCAN on this structure.", "The remaining notes are on the crystal's structure and ground state.", "The magnetic order is undecided, since the lowest states are too close to rank with confidence."]}, "run_times": {"this_property": ["HSE06 single point with band energies (46 atoms, 16 k-points, bands at 4 k-points, spin-polarised): 96 s on 32 vCPUs (AMD EPYC)."]}}